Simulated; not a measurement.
{"formula": "TlTbS2", "space_group": "R-3m", "property": "quasiparticle band gap", "method": {"name": "G₀W₀ from r²SCAN, without phonons or spin–orbit coupling, but for the values that name the coupling", "program": "our DFT code", "known_error": "In our tests on nine simple compounds of Tl, Pb or Bi, G₀W₀ from r²SCAN was 0.3 eV too wide on average with spin–orbit coupling."}, "notes": ["The 4f electrons of Tb are held in the core, so this is the gap between the other bands, and any 4f level inside it is missed. There is no harder PAW file with that core, so every run has the usual one for Tb.", "Spin–orbit coupling on Tl can narrow the gap by tenths of an eV or more where its p or d states form a band edge, above all a degenerate one.", "Our DFT code gives the quasiparticle levels, and our own scripts extrapolate them in plane waves and k-points and interpolate them onto a denser mesh of k-points.", "Coordinates of k are in the reciprocal axes of the conventional cell.", "The remaining notes are on the crystal's structure and ground state.", "Tb is calculated as trivalent, with its 4f electrons held in the core, so their moment and levels are left out. Its PAW file is pslibrary's, regenerated with an added f projector that was set by agreement with VASP.", "The ground state's values with spin–orbit coupling are our DFT code's without it, plus the changes that VASP finds in r²SCAN, since our DFT code can't add it with our PAW files that hold 4f electrons in the core."], "caution": "Some of these results are doubtful; see the notes after them.", "values": {"band_gap_eV": 2.63, "gap_type": "indirect", "valence_top_at": "zone-boundary point k = (0, 0, 1.5)", "conduction_bottom_at": "zone-boundary point k = (0, 0.5, 1)", "least_direct_gap_eV": 3.71, "least_direct_gap_at": "zone-boundary point k = (0, 0, 1.5)", "numerical_error_eV": 0.07, "quasiparticle_weight_at_valence_top": 0.78, "quasiparticle_weight_at_conduction_bottom": 0.81, "gap_between_the_same_states_in_r²SCAN_eV": 1.84, "gap_between_the_same_states_with_bare_exchange_eV": 6.8, "band_gap_with_spin_orbit_eV": 2.51, "least_direct_gap_with_spin_orbit_eV": 3.66}, "structure": {"cell": {"a": 4.006, "c": 22.365}, "sites": [["Tl", "3a", 0, 0, 0], ["Tb", "3b", 0, 0, 0.5], ["S", "6c", 0, 0, 0.2337]], "relaxed_in": "r²SCAN+rVV10", "starting_structure": "a calculated one from the Materials Project"}, "ground_state": {"method": "r²SCAN+rVV10", "program": "our DFT code", "energy_above_hull_meV_per_atom": 0, "band_gap_eV": 1.78, "band_gap_with_spin_orbit_eV": 1.67, "magnetic_order_without_4f_moments": "none"}, "notes_on_the_results": {"notes": ["G₀W₀ starts from r²SCAN without rVV10, whose gap on this structure is 1.83 eV.", "On 128 k-points, with the screening and the empty bands cut off at 100 eV, G₀W₀'s gap is an unconverged 2.35 eV. Extrapolating the mesh, from 32 and 128 points, changes that by +0.02 eV. Extrapolating the basis, by runs with harder PAW files and cutoffs of up to 400 eV on a coarser mesh, and by a remainder that is fitted to higher cutoffs in small cells, changes it by +0.26 eV. The numerical error is about ±0.07 eV, mostly from the basis.", "The gap with spin–orbit coupling is G₀W₀'s, less the 0.12 eV that the coupling takes from the gap in VASP's r²SCAN on this structure. That is only an estimate, and may be too wide, since VASP's band edges weren't searched for. The least direct gap with it is estimated in the same way. The coupling can't be added in our DFT code, since our PAW files with 4f electrons in the core are only scalar-relativistic.", "The remaining notes are on the crystal's structure and ground state.", "The ground state's band edges weren't searched for again with spin–orbit coupling, so its gap with that may be too wide."]}, "run_times": {"this_property": ["Our DFT code, G₀W₀@r²SCAN quasiparticle energies with their ground state, 6 runs (4 atoms): from 5 s (4 k-points, 253 bands, 100 eV screening cutoff) to 25 s (4 k-points, 1,904 bands, 400 eV screening cutoff) on 4 vCPUs, summing to 74 s.", "Our DFT code, r²SCAN+rVV10 single point with band energies (4 atoms, 100 k-points, bands at 16 k-points): 4 s on 4 vCPUs (AMD EPYC).", "Together these used 5.2 vCPU-minutes."]}}